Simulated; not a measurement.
{"formula": "CaGaAlSe4", "space_group": "P4/nbm", "property": "Seebeck coefficient against doping and temperature", "of": {"carriers": "electrons"}, "method": {"name": "Boltzmann equation at a constant relaxation time, on r²SCAN's bands with spin–orbit coupling and without rVV10", "program": "The DFT code and BoltzTraP2 26.3.1", "known_error": "In our only tests with gaps over 1 eV in r²SCAN, on three oxides and TiCoSb, whose gaps reach 2.2 eV, it fell short of all 14 measured coefficients, typically by a third."}, "notes": ["BoltzTraP2 interpolated the bands from 189 k-points that symmetry leaves distinct, and misses further points near the edges by about 1 meV.", "Each mass is that of one parabolic band with as many electrons and the same conductivity or Seebeck coefficient.", "The values without an axis are for grains of all orientations side by side.", "While one sign of carrier conducts, the coefficient depends on how the relaxation time changes with energy, and not on its length. The second set of values has scattering in proportion to the density of states, which in doped crystals missed measurements by more, nearly always falling short, and sometimes had the wrong sign.", "Doping only moves the Fermi level in the static crystal's bands, which is crude at 10²¹ per cm³. Phonon drag and polarons are left out, and whether the crystal can be so doped or so heated isn't calculated.", "The remaining notes are on the crystal's structure and ground state.", "The gap in r²SCAN+rVV10 is typically 20 to 30% too narrow, by our tests."], "structure": {"origin_choice": 2, "cell": {"a": 7.474, "c": 6.202}, "sites": [["Ca", "2a", 0.25, 0.25, 0], ["Ga", "2c", 0.75, 0.25, 0], ["Al", "2d", 0.75, 0.25, 0.5], ["Se", "8m", 0.0757, 0.9243, 0.249]], "relaxed_in": "r²SCAN+rVV10", "starting_structure": "a calculated one, made by putting other elements into a structure from the Materials Project or the Crystallography Open Database and relaxing it with the learned potential PET-OMat"}, "values": {"net_doping_per_cm3": [1e+18, 1e+19, 1e+20, 1e+21], "seebeck_coefficient_microvolt_per_K": {"300 K": [-386, -206, -106, -50], "600 K": [-546, -355, -200, -87], "900 K": [-643, -447, -265, -114]}, "seebeck_coefficient_with_scattering_by_density_of_states_microvolt_per_K": {"300 K": [-308, -126, -29, -4], "600 K": [-416, -224, -73, -13], "900 K": [-499, -304, -129, -30]}, "seebeck_coefficient_by_axis_microvolt_per_K": {"a": {"300 K": [-381, -199, -91, -45], "600 K": [-523, -332, -176, -80], "900 K": [-618, -422, -243, -106]}, "c": {"300 K": [-393, -215, -122, -52], "600 K": [-572, -381, -222, -92], "900 K": [-665, -468, -283, -119]}}, "conductivity_over_relaxation_time_1e18_per_ohm_m_s": {"300 K": [0.073, 0.71, 6.2, 49], "600 K": [0.063, 0.63, 5.8, 45], "900 K": [0.054, 0.53, 5.1, 39]}, "conductivity_over_relaxation_time_by_axis_1e18_per_ohm_m_s": {"a": {"300 K": [0.064, 0.62, 4.9, 28], "600 K": [0.05, 0.49, 4.2, 25], "900 K": [0.038, 0.37, 3.4, 23]}, "c": {"300 K": [0.089, 0.88, 8.9, 92], "600 K": [0.09, 0.9, 9.1, 83], "900 K": [0.085, 0.85, 8.4, 73]}}, "fermi_level_above_the_conduction_band_bottom_eV": {"300 K": [-0.04, 0.03, 0.14, 0.34], "600 K": [-0.17, -0.04, 0.1, 0.32], "900 K": [-0.33, -0.15, 0.04, 0.29]}, "conductivity_mass_in_electron_masses": {"300 K": [0.39, 0.4, 0.45, 0.57], "600 K": [0.44, 0.45, 0.48, 0.63], "900 K": [0.53, 0.53, 0.55, 0.72]}, "seebeck_mass_in_electron_masses": {"300 K": [0.43, 0.47, 0.83, 1.7], "600 K": [0.75, 0.79, 1.0, 1.5], "900 K": [1.1, 1.1, 1.2, 1.4]}, "highest_power_factor_over_relaxation_time_1e10_W_per_m_K2_s": {"300 K": 13, "600 K": 37, "900 K": 56}, "doping_at_that_power_factor_per_cm3": {"300 K": 6e+20, "600 K": 6e+20, "900 K": 6e+20}, "seebeck_coefficient_at_that_power_factor_microvolt_per_K": {"300 K": -65, "600 K": -114, "900 K": -148}, "with_a_coefficient_of_at_least_100_microvolt_per_K": {"highest_power_factor_over_relaxation_time_1e10_W_per_m_K2_s": {"300 K": 7.8}, "doping_at_that_power_factor_per_cm3": {"300 K": 1e+20}, "seebeck_coefficient_at_that_power_factor_microvolt_per_K": {"300 K": -100}}, "gap_of_these_bands_eV": 2.72}, "ground_state": {"method": "r²SCAN+rVV10", "program": "dft", "energy_above_hull_meV_per_atom": 13, "magnetic_order": "none"}, "notes_on_the_results": {"notes": ["The bands have a gap of 2.72 eV, against a gap of 2.75 eV without spin–orbit coupling.", "Within 0.3 eV of their bottom, the conduction bands have minima at Γ (one valley), at Z (one valley, 0.10 eV higher), at Z (one valley, 0.18 eV higher) and at a point near k = (0.5, 0.5, 0.27) (2 valleys, 0.21 eV higher). Here k is in the reciprocal axes of the conventional cell. Valleys with a barrier of under 15 meV between them count as one.", "The highest power factor is sought among the dopings of 10¹⁷ to 10²¹ per cm³ that give the coefficient the carriers' own sign, and leave the Fermi level within 0.5 eV of the gap. At 300 K its coefficient is under 100 μV/K in size, so the carriers' own conduction of heat would leave a poor thermoelectric."]}, "run_times": {"this_property": ["r²SCAN single point, 2 runs (14 atoms): 9 s (36 k-points) and 16 s (108 k-points) on 4 vCPUs (AMD EPYC).", "r²SCAN single point with band energies, 3 runs (14 atoms, 36 k-points): from 14 s (bands at 13 k-points) to 20 s (bands at 36 k-points) on 4 vCPUs (AMD EPYC), summing to 53 s.", "r²SCAN+SOC single point with band energies, 3 runs (14 atoms, 36 k-points): from 17 s (bands at 20 k-points) to 80 s (bands at 98 k-points) on 16 vCPUs (AMD EPYC), summing to 2.6 min.", "BoltzTraP2, band interpolation and Boltzmann transport (14 atoms, 12 bands, 189 irreducible k-points): 4 s on 4 vCPUs (AMD EPYC).", "BoltzTraP2, band interpolation and search for valleys (14 atoms, 12 bands, 189 irreducible k-points): 2 s on 4 vCPUs (AMD EPYC).", "Together these used 48 vCPU-minutes."]}}